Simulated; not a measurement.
{"formula": "C13H9AlBCl6N", "space_group": "P-1", "property": "band gap", "method": {"name": "HSE06, without phonons or spin–orbit coupling, but for the values that name the coupling", "program": "dft", "known_error": ""}, "notes": ["Coordinates of k are in the reciprocal axes of the conventional cell."], "values": {"band_gap_eV": 2.52, "gap_type": "indirect", "valence_top_at": "zone-boundary point k = (0.5, 0.5, 0.5)", "conduction_bottom_at": "zone-boundary point k = (0, 0.5, 0)", "least_direct_gap_eV": 2.56, "least_direct_gap_at": "zone-boundary point k = (0.5, 0.5, 0)", "band_gap_with_spin_orbit_eV": 2.52}, "structure": {"cell": {"a": 8.533, "b": 9.503, "c": 11.853, "alpha": 83.7, "beta": 90.59, "gamma": 63.91}, "sites": [["N", "2i", 0.0014, 0.2197, 0.27], ["H", "2i", 0.011, 0.7161, 0.353], ["H", "2i", 0.1637, 0.2191, 0.0772], ["H", "2i", 0.1737, 0.3549, 0.519], ["H", "2i", 0.2482, 0.8724, 0.6765], ["H", "2i", 0.242, 0.8051, 0.3257], ["H", "2i", 0.358, 0.8813, 0.4893], ["H", "2i", 0.36, 0.4234, 0.3918], ["H", "2i", 0.3788, 0.3188, 0.0476], ["H", "2i", 0.4712, 0.4322, 0.2007], ["Al", "2i", 0.3849, 0.2379, 0.7653], ["B", "2i", 0.0844, 0.8071, 0.8311], ["C", "2i", 0.0032, 0.2578, 0.4685], ["C", "2i", 0.0621, 0.789, 0.6246], ["C", "2i", 0.0636, 0.7499, 0.4232], ["C", "2i", 0.1265, 0.3151, 0.4496], ["C", "2i", 0.1291, 0.2695, 0.2521], ["C", "2i", 0.1907, 0.3229, 0.343], ["C", "2i", 0.1941, 0.8379, 0.6076], ["C", "2i", 0.1907, 0.7996, 0.4084], ["C", "2i", 0.2007, 0.267, 0.146], ["C", "2i", 0.2562, 0.843, 0.5015], ["C", "2i", 0.3155, 0.3819, 0.3222], ["C", "2i", 0.3225, 0.324, 0.1294], ["C", "2i", 0.3778, 0.3849, 0.2167], ["Cl", "2i", 0.0532, -0.006, 0.8513], ["Cl", "2i", 0.1367, 0.3169, 0.8396], ["Cl", "2i", 0.2182, 0.6443, 0.926], ["Cl", "2i", 0.3799, 0.4307, 0.6485], ["Cl", "2i", 0.4055, 0.8347, 0.1082], ["Cl", "2i", 0.4274, 0.0482, 0.6675]], "relaxed_in": "r²SCAN+rVV10", "starting_structure": "a measured one from the Crystallography Open Database"}, "ground_state": {"method": "r²SCAN+rVV10", "program": "dft", "energy_above_hull_meV_per_atom": 144, "band_gap_eV": 1.93, "magnetic_order": "none"}, "notes_on_the_results": {"notes": ["Spin–orbit coupling doesn't change the gap in r²SCAN on this structure, and so is taken not to change HSE06's."]}, "run_times": {"this_property": ["HSE06 single point with band energies (62 atoms, 8 k-points, bands at 4 k-points): 58 s on 32 vCPUs (Intel Xeon).", "r²SCAN single point, 2 runs (62 atoms): 9 s (18 k-points) and 61 s (60 k-points) on 16 vCPUs.", "r²SCAN single point with band energies, 3 runs (62 atoms, 18 k-points): from 32 s (bands at 45 k-points) to 42 s (bands at 96 k-points) on 16 vCPUs, summing to 1.9 min.", "r²SCAN+SOC single point with band energies (62 atoms, 18 k-points, with a search for the band edges over many further k-points): 79 s on 16 vCPUs (Intel Xeon).", "Together these used 1.7 vCPU-hours.", "Of these, the runs added for a study of the band edges with spin–orbit coupling (methods run: r²SCAN, r²SCAN+SOC) used 70 vCPU-minutes.", "A calculation may also rest on runs that weren't added for it."]}}